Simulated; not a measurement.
{"formula": "RbAg5Se3", "space_group": "P4/nbm", "property": "relaxed structure and formation energy", "method": {"name": "r²SCAN", "program": "dft", "known_error": "On compounds other than oxides and halides in our tests, it missed measured formation enthalpies by 0.06 eV per atom and volumes by 1.6% on average. Its competing phases and elements may have used any of our builds. Put on one zero, their energies agreed within 0.13 meV per atom in nine of ten, but about one magnetic run in fifty ended in another state."}, "notes": ["A learned potential took the relaxation's first steps, and DFT finished it. No distortion of lower symmetry was looked for, except any that an order of spins or orbitals brings, so the crystal may be unstable against one.", "The hull is built from a list of measured and predicted phases of these elements, in the same method. Most of those were relaxed by a learned potential and then loosely by DFT, which in a few left the potential's cell as it was.", "In our tests the cohesive energies of 22 transition metals missed by 0.4 eV per atom on average, and a compound carries its elements' errors in proportion.", "A label such as Ag1 counts that element's sites, in the structure's order.", "The formation energy is relative to bcc Rb, fcc Ag and trigonal Se.", "Our list of phases has no other structure of this formula, so none was compared.", "r²SCAN puts Cu's and Ag's filled d levels too high, so such a compound's gap is typically 0.6 to 1.1 eV too narrow, and can close."], "caution": "Some of these results are doubtful; see the notes after them.", "values": {"formation_energy_eV_per_atom": -0.39, "energy_above_hull_meV_per_atom": 7, "cohesive_energy_eV_per_atom": 2.91, "band_gap_eV": 0.0, "states_at_fermi_level_per_eV_per_atom": 0.06, "unenhanced_sommerfeld_coefficient_mJ_per_K2_per_mol_of_atoms": 0.13, "density_g_per_cm3": 6.94, "volume_Å3_per_atom": 22.92, "magnetic_order": "none", "dimensions_of_bonding": 3, "is_polar": false, "nearest_neighbours_Å": {"Ag–Se": 2.67, "Rb–Se": 3.61}, "neighbours": {"Rb": "8 Se at 3.61 Å [RbSe₈ cube]", "Ag1": "4 Se at 3.00 Å and 8 Ag at 3.07 Å", "Ag2": "4 Se (2 at 2.67, 1 at 2.72 and 1 at 3.38 Å) and 7 Ag (6 at 3.07 and 1 at 3.30 Å)", "Se1": "12 Ag (4 at 2.72, 4 at 3.00 and 4 at 3.38 Å)", "Se2": "4 Ag at 2.67 Å and 4 Rb at 3.61 Å"}, "shortest_distances_of_other_pairs_Å": {"Rb–Ag": 3.93}, "lowest_mixture_of_other_formulas": [{"formula": "RbAg7Se4", "space_group": "P4/n", "share_of_atoms": 0.667, "formation_energy_eV_per_atom": -0.334, "structure_is_by_analogy": true}, {"formula": "RbAg3Se2", "space_group": "C2/m", "share_of_atoms": 0.333, "formation_energy_eV_per_atom": -0.523, "structure_is_from": "the Materials Project"}], "energy_above_that_mixture_meV_per_atom": 7}, "measured": ["Measured at an unlisted temperature: a = 6.081 Å and c = 11.112 Å (Emirdag et al., Journal of Solid State Chemistry, 1999; COD 1509927). The relaxed volume is 0.4% larger. In the measured cell, the relaxed fractional coordinates put every atom within 0.09 Å of its measured place.", "Measured: volume 22.83 Å³/atom (diffraction)."], "structure": {"origin_choice": 2, "cell": {"a": 6.001, "c": 11.458}, "sites": [["Rb", "2c", 0.75, 0.25, 0], ["Ag", "2b", 0.25, 0.25, 0.5], ["Ag", "8m", 0.0558, 0.9442, 0.3111], ["Se", "2d", 0.75, 0.25, 0.5], ["Se", "4g", 0.25, 0.25, 0.1758]], "relaxed_in": "r²SCAN", "before_relaxation": {"source": "a measured one from the Crystallography Open Database", "space_group": "P4/nbm", "origin_choice": 2, "cell": {"a": 6.081, "c": 11.112}, "sites": [["Rb", "2c", 0.75, 0.25, 0], ["Ag", "2b", 0.25, 0.25, 0.5], ["Ag", "8m", 0.0461, 0.9539, 0.3099], ["Se", "2d", 0.75, 0.25, 0.5], ["Se", "4g", 0.25, 0.25, 0.1764]]}}, "notes_on_the_results": {"notes": ["The states at the Fermi level are averaged over about 0.1 eV. Its bands overlap so little that this average may be what gives it most of them, so they and the Sommerfeld coefficient are only rough.", "Through its 4 Se, Ag1 shares edges with 12 Ag, and corners with 20 Ag (Ag–Se–Ag 115 to 180°). Through its 4 Se, Ag2 shares edges with 7 Ag, and corners with 14 Ag (Ag–Se–Ag 75 to 167°). That count leaves out Rb.", "The relaxed crystal is itself among the listed phases, one from the Materials Project, and the Materials Project or the COD lists a sample in its space group.", "No lower state came from starting with parallel spins.", "It has no gap, as the valence and conduction bands overlap, by at least 0.14 eV."]}, "run_times": {"relaxation_and_ground_state": ["r²SCAN single point, 5 runs (18 atoms): from 19 s (72 k-points, light settings) to 35 s (72 k-points, spin-polarised, light settings) on 4 vCPUs (AMD EPYC), summing to 2.2 min.", "r²SCAN relaxation (18 atoms, 100 k-points, 4 steps): 17 s on 16 vCPUs (AMD EPYC).", "r²SCAN single point with band energies, 3 runs (18 atoms, 128 k-points): from 12 s (bands at 15 k-points) to 42 s (bands at 205 k-points) on 16 vCPUs (AMD EPYC), summing to 74 s.", "Together these used 33 vCPU-minutes."]}}